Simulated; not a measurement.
{"formula": "Cu6OF11", "space_group": "P1", "property": "plasma frequency and Fermi velocity", "method": {"name": "r²SCAN", "program": "The DFT code and BoltzTraP2 26.3.1", "known_error": "In our tests on 28 metals, its plasma frequencies missed the measured ones by 13% in the median and were mostly too high, most of all in the magnets Fe and FeSn, at 1.7 and 2.6 times the measured."}, "notes": ["BoltzTraP2 interpolated the bands from 1458 irreducible k-points. The sums over the Fermi surface are at 300 K, without spin–orbit coupling. The plasma frequency is Drude's, unscreened. All electrons are taken to have one mean free path λ, which isn't calculated. Correlations that make electrons heavier are left out.", "These are the figures of the magnetic order that is given, and can change much with that order.", "The remaining notes are on the crystal's structure and ground state.", "Without a U, r²SCAN can turn an insulating oxide or halide with moments into a metal.", "r²SCAN can give a metal moments that are too large, or that the real one lacks, and can choose the wrong order."], "caution": "Some of these results are doubtful; see the notes after them.", "structure": {"cell": {"a": 3.235, "b": 6.376, "c": 10.297, "alpha": 108.02, "beta": 93.79, "gamma": 93.58}, "sites": [["Cu", "1a", 0, 0, 0], ["Cu", "1a", 0.0038, 0.3339, 0.6645], ["Cu", "1a", 0.4979, 0.8354, 0.6655], ["Cu", "1a", 0.5026, 0.4996, 0.9986], ["Cu", "1a", 0.516, 0.1456, 0.3313], ["Cu", "1a", 0.9948, 0.6795, 0.3322], ["O", "1a", 0.0081, 0.9641, 0.3228], ["F", "1a", 0.0393, 0.6275, 0.6592], ["F", "1a", 0.0423, 0.2927, 0.9925], ["F", "1a", 0.4487, 0.7494, 0.4699], ["F", "1a", 0.4619, 0.4087, 0.8024], ["F", "1a", 0.4645, 0.0755, 0.135], ["F", "1a", 0.5461, 0.2589, 0.5266], ["F", "1a", 0.5423, 0.9237, 0.8611], ["F", "1a", 0.5403, 0.5904, 0.1944], ["F", "1a", 0.9594, 0.0417, 0.6721], ["F", "1a", 0.9632, 0.7047, 1.003], ["F", "1a", 0.9846, 0.3761, 0.3351]], "relaxed_in": "r²SCAN", "starting_structure": "a calculated one from the Materials Project"}, "values": {"plasma_frequency_eV": 0.32, "rms_fermi_velocity_1e5_m_per_s": 0.92, "resistivity_times_mean_free_path_1e-16_ohm_m2": 537, "lowest_plasma_frequency_eV": 0.06, "highest_plasma_frequency_eV": 0.47, "resistivity_times_mean_free_path_along_best_axis_1e-16_ohm_m2": 282, "resistivity_times_mean_free_path_along_worst_axis_1e-16_ohm_m2": null, "spin_polarisation_of_current_percent": -99}, "ground_state": {"method": "r²SCAN", "program": "dft", "energy_above_hull_meV_per_atom": 44, "magnetic_order": "ferrimagnetic", "kind_of_order_is_decided_in_this_method": false}, "notes_on_the_results": {"notes": ["The plasma frequency is 0.47 eV at 12° from b, 0.27 at 13° from the normal to the bc plane and 0.06 normal to the ab plane, with a root mean square of 0.32.", "The resistivity times λ is 282 × 10⁻¹⁶ Ω m² at 17° from b, 544 at 18° from the normal to the bc plane and 5100 normal to the ab plane, with a harmonic mean of 537. A product of over 999 isn't given as a value, since it is only rough, and the k-mesh's noise can make it far too low.", "The mean plasma frequency is 0.02 eV for the majority spin and 0.32 eV for the minority spin, which add in squares. In these sums the two spins have 0.00 and 0.05 states per eV and atom. With one relaxation time, the current's spin polarisation is 99%, in favour of the minority spin.", "A plasma frequency under 0.2 eV may be mostly the k-mesh's noise.", "In this method it has few carriers, whose number rests on a slight overlap of the bands, so these figures are only rough.", "The remaining notes are on the crystal's structure and ground state.", "Another structure of this formula, one from the Materials Project in space group P1 too but with its atoms arranged differently, lies 5 meV per atom below the crystal.", "The magnetic order is undecided, since the lowest states are too close to rank with confidence.", "The gap depends on the order: in r²SCAN and on the same k-points, another state, with opposed spins and no net moment, has a gap of 0.23 eV.", "Against the structure on which the magnetic orders were first compared, the lowest one's relaxation strains the crystal by up to 1.1% and shifts atoms by up to 0.14 Å."]}, "run_times": {"this_property": ["r²SCAN single point with band energies, 9 runs (18 atoms, 576 k-points, spin-polarised): from 95 s (bands at 364 k-points) to 5.5 min (bands at 320 k-points) on 16 vCPUs, summing to 27 min.", "BoltzTraP2, band interpolation and Boltzmann transport, 3 runs (18 atoms, 8 bands): from 4 s (197 irreducible k-points) to 14 s (1,458 irreducible k-points) on 4 vCPUs (AMD EPYC), summing to 22 s.", "Together these used 7.3 vCPU-hours."]}}